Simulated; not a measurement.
{"formula": "YSc3Fe8", "space_group": "R3m", "property": "electric field gradients and quadrupole couplings", "method": {"name": "r²SCAN", "program": "dft", "known_error": "In our tests on 74 crystals, none a known magnet or with a U, 83 quadrupole couplings lay typically 10% from the measured ones, but small ones can be far off, and in four salts with nearly degenerate d orbitals Fe's Mössbauer splittings were mostly 1.6 to 3 times too large."}, "notes": ["The gradients are for atoms at rest. Vzz is the tensor's principal value of largest size. A coupling is the size of eQVzz/h, for the isotope's tabulated quadrupole moment Q (Stone, IAEA, INDC(NDS)-0833, 2021). A site's number counts its element's sites in the structure's order.", "The gradients are those of the magnetic state, whose order, uneven filling of the orbitals or slight distortion can give a site a gradient or an asymmetry that the structure's symmetry forbids. Where it makes a site's atoms differ, the largest is given. An NQR line leaves out the hyperfine field of that order, which would split it.", "The remaining notes are on the crystal's structure and ground state.", "r²SCAN puts the magnetic metals Cr, Fe and Co too low in energy beside many of their compounds, so one that has been made can seem unstable, most of all where that element is among its competing phases.", "r²SCAN can give a metal moments that are too large, or that the real one lacks, and can choose the wrong order."], "caution": "Some of these results are doubtful; see the notes after them.", "values": {"sites": {"Y": {"Vzz_1e21_V_per_m2": -1.28, "asymmetry": 0.0}, "Sc1": {"Vzz_1e21_V_per_m2": 0.01}, "Sc2": {"Vzz_1e21_V_per_m2": -0.09, "asymmetry": 0.0, "Vzz_axis": "along c (towards a neighbouring Sc)", "isotope": "45Sc", "quadrupole_coupling_size_MHz": 0.48, "highest_NQR_line_MHz": 0.103}, "Sc3": {"Vzz_1e21_V_per_m2": -0.03}, "Fe1": {"Vzz_1e21_V_per_m2": -5.83, "asymmetry": 0.0}, "Fe2": {"Vzz_1e21_V_per_m2": -5.25, "asymmetry": 0.0}, "Fe3": {"Vzz_1e21_V_per_m2": -5.77, "asymmetry": 0.02}, "Fe4": {"Vzz_1e21_V_per_m2": -5.33, "asymmetry": 0.03}}}, "structure": {"cell": {"a": 5.037, "c": 24.726}, "sites": [["Y", "3a", 0, 0, 0], ["Sc", "3a", 0, 0, 0.1264], ["Sc", "3a", 0, 0, 0.4997], ["Sc", "3a", 0, 0, 0.6228], ["Fe", "3a", 0, 0, 0.312], ["Fe", "3a", 0, 0, 0.8126], ["Fe", "9b", 0.1659, 0.8341, 0.3975], ["Fe", "9b", 0.1674, 0.8326, 0.8941]], "relaxed_in": "r²SCAN", "starting_structure": "a calculated one from the Alexandria database"}, "ground_state": {"method": "r²SCAN", "program": "dft", "energy_above_hull_meV_per_atom": 24, "magnetic_order": "ferrimagnetic"}, "notes_on_the_results": {"notes": ["At Y, Fe1, Fe2, Fe3 and Fe4, a coarser mesh of k-points may change the gradient by up to a quarter, or by 0.04 × 10²¹ V/m² where it is small.", "At Sc1 the asymmetry comes out as 0.00, with Vzz along c (towards a neighbouring Y), and 45Sc's coupling and highest NQR line as 0.08 and 0.017 MHz. Only Vzz is given as a value, and it shows only that the gradient is near zero, since in a metal so small a one may be mostly the k-mesh's noise.", "At Sc3 the asymmetry comes out as 0.00, with Vzz along c (towards a neighbouring Sc), and 45Sc's coupling and highest NQR line as 0.162 and 0.035 MHz. Only Vzz is given as a value, and it shows only that the gradient is near zero, since in a metal so small a one may be mostly the k-mesh's noise."]}, "run_times": {"this_property": ["r²SCAN single point with electric field gradients, 2 runs (12 atoms, spin-polarised): 65 s (500 k-points) and 1.8 min (1,323 k-points) on 16 vCPUs (Intel Xeon)."]}}